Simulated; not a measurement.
{"formula": "YScPtAg", "space_group": "P4mm", "property": "plasma frequency and Fermi velocity", "method": {"name": "r²SCAN", "program": "The DFT code and BoltzTraP2 26.3.1", "known_error": "In our tests on 28 metals, its plasma frequencies missed the measured ones by 13% in the median and were mostly too high, most of all in the magnets Fe and FeSn, at 1.7 and 2.6 times the measured."}, "notes": ["BoltzTraP2 interpolated the bands from 234 irreducible k-points. The sums over the Fermi surface are at 300 K, without spin–orbit coupling. The plasma frequency is Drude's, unscreened. All electrons are taken to have one mean free path λ, which isn't calculated. Correlations that make electrons heavier are left out."], "structure": {"cell": {"a": 3.428, "c": 7.007}, "sites": [["Y", "1a", 0, 0, 0], ["Sc", "1a", 0, 0, 0.4689], ["Pt", "1b", 0.5, 0.5, 0.2597], ["Ag", "1b", 0.5, 0.5, 0.7084]], "relaxed_in": "r²SCAN", "starting_structure": "a calculated one from the Alexandria database"}, "values": {"plasma_frequency_eV": 5.44, "rms_fermi_velocity_1e5_m_per_s": 5.5, "resistivity_times_mean_free_path_1e-16_ohm_m2": 9.66, "lowest_plasma_frequency_eV": 5.08, "highest_plasma_frequency_eV": 5.62, "resistivity_times_mean_free_path_along_best_axis_1e-16_ohm_m2": 9.24, "resistivity_times_mean_free_path_along_worst_axis_1e-16_ohm_m2": 10.6}, "ground_state": {"method": "r²SCAN", "program": "dft", "energy_above_hull_meV_per_atom": 56, "magnetic_order": "none"}, "notes_on_the_results": {"notes": ["The plasma frequency is 5.62 eV in the ab plane and 5.08 along c, with a root mean square of 5.44. On their own k-mesh, these sums have 0.77 states per eV and atom at the Fermi level.", "The resistivity times λ is 9.24 × 10⁻¹⁶ Ω m² in the ab plane and 10.6 along c, with a harmonic mean of 9.66."]}, "run_times": {"this_property": ["r²SCAN single point with band energies, 3 runs (4 atoms, 512 k-points): from 12 s (bands at 105 k-points) to 17 s (bands at 320 k-points) on 4 vCPUs (AMD EPYC), summing to 42 s.", "BoltzTraP2, band interpolation and Boltzmann transport, 2 runs (4 atoms, 4 bands): 11 s (105 irreducible k-points) and 11 s (234 irreducible k-points) on 4 vCPUs (AMD EPYC).", "Together these used 4.3 vCPU-minutes."]}}